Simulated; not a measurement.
{"formula": "Cs2CuP", "space_group": "Cmcm", "property": "band gap under pressure", "method": {"name": "r²SCAN+rVV10, from cells of slightly less and more volume with the shape and atoms relaxed, at 0 K", "program": "dft", "known_error": "In our tests of r²SCAN on nine mostly stiff crystals without moments, the gap's dE/d ln V was on average 1.0 eV from the measured one and its dE/dP 7 meV per GPa, though a soft crystal's error per GPa can be many times that."}, "caution": "The crystal's structure or ground state is in some doubt; see the notes after the results.", "structure": {"cell": {"a": 10.992, "b": 7.419, "c": 6.248}, "sites": [["Cs", "8g", 0.1676, 0.3463, 0.25], ["Cu", "4a", 0, 0, 0], ["P", "4c", 0, 0.7873, 0.25]], "relaxed_in": "r²SCAN+rVV10", "starting_structure": "a calculated one, made by putting other elements into a structure from the Materials Project or the Crystallography Open Database and relaxing it with the learned potential PET-OMat"}, "values": {"gap_slope_with_pressure_meV_per_GPa": -73.9, "gap_slope_with_log_volume_eV": 1.66, "least_direct_gap_slope_with_log_volume_eV": 1.32, "hydrostatic_bulk_modulus_GPa": 22.5}, "ground_state": {"method": "r²SCAN+rVV10", "program": "dft", "energy_above_hull_meV_per_atom": 0, "band_gap_eV": 0.99, "magnetic_order": "none"}, "notes_on_the_results": {"notes": ["With 2% less and more volume (steps of 0.02 in ln V), and the shape and atoms relaxed, the pressure changes by +0.47 and −0.43 GPa, which is a bulk modulus of 22.5 GPa. Each 1% of volume changes a by 0.32%, b by 0.26% and c by 0.42%.", "The r²SCAN+rVV10 gap changes by −34 meV when squeezed and by +33 meV when stretched, so dE/d ln V is 1.66 eV and dE/dP is −73.9 meV per GPa.", "The least direct gap changes by −27 meV when squeezed and by +26 meV when stretched, so its dE/d ln V is 1.32 eV and its dE/dP is −58.5 meV per GPa.", "The remaining notes are on the crystal's structure and ground state.", "At its size, the gap in r²SCAN+rVV10 is typically 20 to 40% too narrow, by our tests, and can be under half the real one."]}, "run_times": {"this_property": ["r²SCAN+rVV10 relaxation in a fixed cell, 8 runs (8 atoms, 150 k-points): from 4 s (2 steps) to 34 s (3 steps) on 16 vCPUs, summing to 2.2 min.", "r²SCAN+rVV10 single point with band energies, 3 runs (8 atoms, 36 k-points, bands at 40 k-points): 7 s each on 4 vCPUs (AMD EPYC), summing to 21 s.", "Together these used 36 vCPU-minutes."]}}